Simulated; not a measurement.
{"formula": "Cs2SiOSe2", "space_group": "C2/m", "property": "effective masses", "method": {"name": "r²SCAN+rVV10 without spin–orbit coupling or phonons, as the bare bands' conductivity masses, averaged over each edge's carriers at 300 K", "program": "The DFT code and BoltzTraP2 26.3.1", "known_error": "We have no test on bands as narrow as its holes', whose masses depend strongly on the functional, and whose real carriers often hop as small polarons, while in our tests the electrons' masses of 12 semiconductors were 8% off HSE06's."}, "notes": ["A carrier's mass is the harmonic mean over directions.", "The distance to the next band is the least at one k-point, among the states within 0.1 eV of the edge.", "Coordinates of k are in the reciprocal axes of the conventional cell.", "The remaining notes are on the crystal's structure and ground state.", "The gap in r²SCAN+rVV10 is typically 20 to 30% too narrow, by our tests."], "caution": "Some of these results are doubtful; see the notes after them.", "structure": {"cell": {"a": 14.35, "b": 7.148, "c": 10.098, "beta": 130.94}, "sites": [["Cs", "4i", 0.0656, 0, 0.3138], ["Cs", "4i", 0.2862, 0, 0.1893], ["Si", "4i", 0.4037, 0, 0.8479], ["O", "4g", 0, 0.3332, 0], ["Se", "4i", 0.2197, 0, 0.7732], ["Se", "4i", 0.3989, 0, 0.6242]], "relaxed_in": "r²SCAN+rVV10", "starting_structure": "a calculated one from the Open Quantum Materials Database"}, "values": {"electron_mass_mₑ": 0.37, "electron_masses_by_direction_mₑ": {"at 3° from [10−1]": 0.28, "at 23° from [101]": 0.36, "along b": 0.56}, "electron_density_of_states_mass_mₑ": 0.37, "effective_density_of_conduction_states_at_300_K_per_cm3": 5.8e+18, "conduction_bottom_at": "Γ", "distance_to_the_next_conduction_band_eV": 0.85, "hole_mass_mₑ": 3.2, "hole_masses_by_direction_mₑ": {"along b": 2.1, "at 3° from [10−1]": 3.8, "at 22° from [101]": 5.0}, "hole_density_of_states_mass_mₑ": 6.0, "effective_density_of_valence_states_at_300_K_per_cm3": 3.7e+20, "valence_top_at": "Γ", "distance_to_the_next_valence_band_eV": 0.0}, "ground_state": {"method": "r²SCAN+rVV10", "program": "dft", "energy_above_hull_meV_per_atom": 70, "magnetic_order": "none"}, "notes_on_the_results": {"notes": ["With spin–orbit coupling the valence top is at the zone-boundary point k = (1, 0, −0.5), so the holes' masses may differ from these."]}, "run_times": {"this_property": ["r²SCAN+rVV10 single point with band energies, 6 runs (12 atoms, 36 k-points): from 11 s (bands at 46 k-points) to 37 s (bands at 283 k-points) on 16 vCPUs, summing to 2.2 min.", "BoltzTraP2, band interpolation and Boltzmann transport (12 atoms, 6 bands, 688 irreducible k-points): 25 s on 4 vCPUs (AMD EPYC).", "Together these used 38 vCPU-minutes."]}}